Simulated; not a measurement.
{"formula": "La3Mg3Pd2Au", "space_group": "P-62m", "property": "optical response and colour of a metal", "method": {"name": "r²SCAN", "program": "dft", "known_error": "In our tests on 21 metals, its reflectance near 633 nm missed the measured one by 4 percentage points in the median, but by 19 to 28 in copper, TiN and AuAl₂, and in an earlier test by 38 in VN."}, "notes": ["The spectrum is that of independent particles, without local fields or spin–orbit coupling. The free electrons' damping isn't calculated, but taken as 0.1 eV. The transitions between bands are smeared by 0.1 eV, and their lifetimes, which would smooth peaks and dips, are left out.", "A reflectance is a flat surface's at normal incidence, and the colour is that of its mirror reflection in daylight. They and ε are means over polarisations. The film is free-standing and has that mean ε, and the sunlight is AM1.5G. The sphere is far smaller than the wavelength, and a value for a range is a mean over photon energy. The dip is the lowest clear local minimum from 390 to 750 nm, and its place is only rough.", "r²SCAN misplaces the f levels of La, so the transitions from or to them are unreliable.", "The lowest plasmon is taken as the first energy at which ε₁ rises through zero with an ε₂ under 2, or under 5 if that zero is sharp. The strongest peak of energy loss can lie far higher. Over 8 eV ε₁ often grazes zero, so the plasmon can be many eV wide, and another zero could have counted. Its energy hasn't been tested against measurement."], "structure": {"cell": {"a": 7.774, "c": 4.197}, "sites": [["La", "3f", 0.4191, 0, 0], ["Mg", "3g", 0.7632, 0, 0.5], ["Pd", "2d", "1/3", "2/3", 0.5], ["Au", "1a", 0, 0, 0]], "relaxed_in": "r²SCAN", "starting_structure": "a calculated one from the Open Quantum Materials Database"}, "values": {"unscreened_plasma_energy_of_free_electrons_eV": 3.3, "least_unscreened_plasma_energy_over_polarisations_eV": 2.73, "polarisation_of_plasmon_and_onset": "along c", "lowest_plasmon_eV": 10.37, "interband_onset_eV": null, "reflectance_percent": {"450 nm": 47, "550 nm": 60, "633 nm": 65, "650 nm": 66}, "permittivity_at_633_nm": {"ε1": -10, "ε2": 15}, "dip_in_reflectance": {"wavelength_nm": 400, "reflectance_percent": 43}, "interband_ε2": {"0.5 eV": 86, "0.75 eV": 52, "1 eV": 35, "1.25 eV": 21, "1.5 eV": 24, "2 eV": 14, "3 eV": 8.7, "5 eV": 5.2}, "plasmonic_quality_−ε1/ε2_at_633_nm": 0.67, "colour_CIELAB": {"L*": 81, "a*": 1, "b*": 12, "C*": 12}, "sunlight_absorbed_by_an_opaque_piece_percent": 38, "daylight_through_a_10_nm_film_percent": 34, "width_of_hyperbolic_range_eV": 0.0, "absorption_of_a_small_sphere_in_water_um2_per_um3": {"400 to 700 nm": 24, "700 to 1350 nm": 5.4}, "mean_interband_ε2_from_800_to_2500_nm": 39}, "ground_state": {"method": "r²SCAN", "program": "dft", "energy_above_hull_meV_per_atom": 0, "magnetic_order": "none"}, "notes_on_the_results": {"notes": ["The free electrons' plasma energy is 3.30 eV (2.7 across c and 4.2 along c). The plasmon is given for light polarised along c, where the crystal conducts best. That polarisation's ε₁ first rises through zero at 3.10 eV, but with an ε₂ of 9.3 that is too damped to count as a plasmon. The lowest zero that is sharp, or has little loss, is the plasmon at 10.37 eV.", "For light polarised along c, the ε₂ of the transitions between bands is already over 1 at 0.3 eV, the lowest energy that is looked at, so no onset is given. A clear window, in which it stays under 1 just above the plasmon, is looked for only where the plasmon lies under 5 eV.", "At 633 nm, depending on the polarisation, it reflects 68% across c and 60% along c, a contrast of 8 points.", "The absorption of a small sphere of it in water has no strong, clear peak between 0.5 and 5 eV, but rises to 76 μm² per μm³ by 5 eV. The sphere's plasmon needs ε₁ near −3.5 and a small ε₂.", "From 3.11 eV to 3.32 eV, ε₁ is negative for one polarisation and positive for another. But to count as hyperbolic it has to be larger in size than ε₂ in both, and no such range is 0.05 eV wide. Within that stretch it comes nearest at 3.20 eV, where ε is −1.8 + 8.9i across c and 0.55 + 10i along c."]}, "run_times": {"this_property": ["r²SCAN single point with independent-particle optics (9 atoms, 396 k-points, 108 empty bands): 88 min on 4 vCPUs (AMD EPYC)."]}}